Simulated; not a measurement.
{"formula": "Ca2YbSbBr3", "space_group": "P4/mmm", "property": "effective masses", "method": {"name": "r²SCAN+rVV10 without spin–orbit coupling or phonons, as the bare bands' conductivity masses, averaged over each edge's carriers at 300 K", "program": "The DFT code and BoltzTraP2 26.3.1"}, "notes": ["A carrier's mass is the harmonic mean over directions.", "The distance to the next band is the least at one k-point, among the states within 0.1 eV of the edge.", "A density-of-states mass gives the effective density of states at 300 K, and can lie under the conductivity mass where a band isn't parabolic.", "Spin–orbit coupling on its heavy atoms can change the masses markedly.", "The remaining notes are on the crystal's structure and ground state.", "r²SCAN binds trivalent Yb too weakly, by about 0.6 eV for each Yb atom beyond its usual error, and divalent YbCl₂ by 0.4, in our tests against measurement.", "r²SCAN puts ytterbium's filled 4f states too high, so the real gap may be much wider than r²SCAN's.", "With spin–orbit coupling a gap in r²SCAN+rVV10 is usually too narrow, so it needn't be nearer the real one than the gap without."], "caution": "Some of these results are doubtful; see the notes after them.", "structure": {"cell": {"a": 6.04, "c": 6.047}, "sites": [["Ca", "2e", 0, 0.5, 0.5], ["Yb", "1a", 0, 0, 0], ["Sb", "1b", 0, 0, 0.5], ["Br", "1d", 0.5, 0.5, 0.5], ["Br", "2f", 0, 0.5, 0]], "relaxed_in": "r²SCAN+rVV10", "starting_structure": "a calculated one from the Open Quantum Materials Database"}, "values": {"electron_mass_mₑ": 0.4, "electron_masses_by_direction_mₑ": {"in the ab plane": 0.52, "along c": 0.28}, "electron_density_of_states_mass_mₑ": 0.83, "effective_density_of_conduction_states_at_300_K_per_cm3": 1.9e+19, "conduction_bottom_at": "Γ", "distance_to_the_next_conduction_band_eV": 0.0, "hole_mass_mₑ": 26, "hole_masses_by_direction_mₑ": {"in the ab plane": 37, "along c": 16}, "hole_density_of_states_mass_mₑ": 19, "effective_density_of_valence_states_at_300_K_per_cm3": 2.1e+21, "valence_top_at": "Γ", "distance_to_the_next_valence_band_eV": 0.0}, "ground_state": {"method": "r²SCAN+rVV10", "program": "dft", "energy_above_hull_meV_per_atom": 20, "magnetic_order": "none"}, "notes_on_the_results": {"notes": ["Two bands meet at the conduction bottom, to within 5 meV.", "The gap of these bands, 0.29 eV, is well under HSE06's, 1.85, so a light band's mass is probably too light.", "r²SCAN+rVV10 puts ytterbium's filled 4f states too high, so the holes here may be theirs where a real crystal's aren't.", "The remaining notes are on the crystal's structure and ground state.", "Spin–orbit coupling takes the ground state's density of states at the Fermi level from 0.00 to 1.68 per eV per atom."], "on_the_method": {"known_error": "We have no test on bands as narrow as its holes', whose masses depend strongly on the functional, and whose real carriers often hop as small polarons."}}, "run_times": {"this_property": ["r²SCAN+rVV10 single point with band energies (7 atoms, 5×5×5 k-mesh, bands at 36 k-points): 16 s on 4 vCPUs (Intel Xeon).", "r²SCAN+rVV10 single point with band energies, 5 runs (7 atoms, 5×5×5 k-mesh): from 8 s (bands at 167 k-points) to 14 s (bands at 320 k-points) on 16 vCPUs (Intel Xeon), summing to 49 s.", "BoltzTraP2, band interpolation and Boltzmann transport (7 atoms, 10 bands, 426 irreducible k-points): 13 s on 4 vCPUs (AMD EPYC).", "Together these used 15 vCPU-minutes."]}}